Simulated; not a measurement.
{"formula": "Co2ZnGa", "space_group": "P4/mmm", "property": "magnetocrystalline anisotropy and orbital moments", "method": {"name": "r²SCAN with spin–orbit coupling, in the projected form, by second variation, summed by tetrahedra", "program": "dft", "known_error": "On 20 ferromagnetic metals in our tests, given their measured structures and orders, it had the measured easy direction for 16 and the anisotropy constant within a factor of two for 10, but another order can reverse its sign. r²SCAN has no unique form for spins that can tilt. On 60 random magnets with small cells, in the DFT code but with smearing, older PAW data and coarser k-meshes, the spin–orbit part in its multicollinear form, which we trust less, differed from the projected form's by a median of 21%, and had the other sign for 6. In the projected form, second variation came within 10% of self-consistent runs for 56 of the 58 of those that had both."}, "notes": ["The anisotropy is for 0 K, and includes the dipolar energy. We haven't tested the orbital moments against measurements.", "The remaining notes are on the crystal's structure and ground state.", "r²SCAN puts the magnetic metals Cr, Fe and Co too low in energy beside many of their compounds, so one that has been made can seem unstable, most of all where that element is among its competing phases.", "r²SCAN can give a metal moments that are too large, or that the real one lacks, and can choose the wrong order."], "caution": "The crystal's structure or ground state is in some doubt; see the notes after the results.", "structure": {"cell": {"a": 2.896, "c": 5.623}, "sites": [["Co", "2g", 0, 0, 0.2548], ["Zn", "1c", 0.5, 0.5, 0], ["Ga", "1d", 0.5, 0.5, 0.5]], "relaxed_in": "r²SCAN", "starting_structure": "a calculated one from the Open Quantum Materials Database"}, "values": {"anisotropy_constant_MJ_per_m3": 2.17, "anisotropy_energy_meV_per_magnetic_atom": 0.32, "easy_axis": "a", "direction_is_clear_of_the_k_point_error": true, "orbital_moments_μB": {"spins along a": {"Co": 0.083}, "spins along b": {"Co": 0.054}}}, "ground_state": {"method": "r²SCAN", "program": "dft", "energy_above_hull_meV_per_atom": 62, "magnetic_order": "antiferromagnetic"}, "notes_on_the_results": {"notes": ["In the calculated order, spins are opposed in all of the Co–Co pairs at 2.76 Å and in all at 2.87 Å. The real crystal's pattern can be another.", "Spin–orbit coupling is added to the collinear state by second variation. In r²SCAN the spin moments within atomic spheres are Co ±1.19 μB.", "The easiest direction is a. Spins along b cost 0.318 meV per magnetic atom more, and along c, the hardest, 0.319. The barrier between the first two is K = 2.17 MJ/m³, to within about 0.06 from the k-points and how they are summed. The order has less symmetry than the crystal, and this is for the domain whose spins are reversed by the shortest step along b and kept by that along a.", "In meV per magnetic atom, the energy along b less that along a is made of +0.327 from spin–orbit coupling in second variation with smearing, −0.019 from removing the smearing and +0.009 from the dipolar fields between the atoms (without a sample's shape). Half the change in each element's spin–orbit energy is Co +0.328, Zn −0.007, Ga −0.003. That splits what two elements cause together equally between them, and would add up to the first part if second order were exact.", "Orbital moments are means over a site's atoms, projected on orthogonalised (Löwdin) atomic orbitals, in second variation, and positive where parallel to the atom's spin.", "The dipolar part is summed over the spin density of the run without spin–orbit coupling. It leaves out each atom's field on itself, taking an atom to be all the points that lie nearest to it. With touching spheres as the atoms, it would be +0.008 meV per magnetic atom, in place of +0.009.", "In its projected form, r²SCAN sees the spin density only along the direction that is being tested, so a tilt of the spins away from that direction has no exchange field.", "By the DFT code's own check, the state without spin–orbit coupling may be unstable. No lower one was sought, and it could have another anisotropy.", "The finest k-mesh has 4,000 points. The directions' energies are summed on it by tetrahedra, which have no smearing but converge more slowly with the k-mesh. The density, the spin and orbital moments and the elements' shares have a Gaussian smearing of 0.1 eV. The PAW data and the cutoff, of 561 eV, are the defaults of the DFT code.", "The remaining notes are on the crystal's structure and ground state.", "Another structure of this formula, one from the Materials Project in space group I4/mmm, lies 13 meV per atom below the crystal.", "In its magnetic order, a distortion strains the crystal by up to 3.0%, which is averaged out in the structure that is given."]}, "run_times": {"this_property": ["r²SCAN single point (8 atoms, 500 k-points, spin-polarised): 31 s on 4 vCPUs (Intel Xeon).", "NumPy and SciPy, dipolar sum over the spin density: 4 s on 4 vCPUs (Intel Xeon).", "r²SCAN single point with force-theorem magnetic anisotropy, continued from the converged state (8 atoms, 500 k-points, 4,000-point k-mesh for the non-self-consistent bands, spin-polarised): 7.6 min on 4 vCPUs (Intel Xeon).", "Together these used 33 vCPU-minutes."]}}